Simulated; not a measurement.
{"formula": "Mg2RhIrO6", "space_group": "R3", "property": "magnetic moments under pressure", "method": {"name": "r²SCAN, from cells of slightly less and more volume with the shape and atoms relaxed, at 0 K", "program": "dft", "known_error": "In our tests of r²SCAN on three strongly magnetic metals, the net moment's fall with pressure was within 12% of the measured one in two of them, but three times too small in YFe₂, and in 29 crystals whose d ln m/d ln V was 1 or more, another meta-GGA found no magnetic order in half, and typically differed by a factor of two in the rest."}, "notes": ["The values leave out spin–orbit coupling.", "The remaining notes are on the crystal's structure and ground state.", "Without a U, r²SCAN can turn an insulating oxide or halide with moments into a metal.", "The magnetic orders were compared without spin–orbit coupling, which is strong on Ir, and can change which is lowest.", "r²SCAN can give a metal moments that are too large, or that the real one lacks, and can choose the wrong order."], "caution": "The crystal's structure or ground state is in some doubt; see the notes after the results.", "structure": {"cell": {"a": 5.107, "c": 13.732}, "sites": [["Mg", "3a", 0, 0, 0], ["Mg", "3a", 0, 0, 0.4987], ["Rh", "3a", 0, 0, 0.2007], ["Ir", "3a", 0, 0, 0.7003], ["O", "9b", 0.0314, 0.3464, 0.7744], ["O", "9b", 0.0361, 0.679, 0.2759]], "relaxed_in": "r²SCAN", "starting_structure": "a calculated one from the Alexandria database"}, "values": {"log_moment_slope_with_log_volume": 0.05, "hydrostatic_bulk_modulus_GPa": 206}, "ground_state": {"method": "r²SCAN", "program": "dft", "energy_above_hull_meV_per_atom": 90, "magnetic_order": "ferromagnetic"}, "notes_on_the_results": {"notes": ["With 2% less and more volume (steps of 0.02 in ln V), and the shape and atoms relaxed, in the same magnetic order, the pressure changes by +4.30 and −3.94 GPa, which is a bulk modulus of 206 GPa. Each 1% of volume changes a by 0.32% and c by 0.36%.", "The integral of the spin density's size, which is 0.21 μB per atom, changes by −0.10% when squeezed and by +0.11% when stretched, so d ln m/d ln V is 0.05. The net moment doesn't change.", "The remaining notes are on the crystal's structure and ground state.", "The Rh and Ir ions lie on a symmetry axis and, by a rough count from the net moment, may have their d level partly filled, and no run started from a Jahn–Teller distortion that alternates from ion to ion. So r²SCAN could have missed a gap that needs such a distortion, or an order of the orbitals or charges.", "Spin–orbit coupling takes the ground state's density of states at the Fermi level from 0.29 to 0.16 per eV per atom."]}, "run_times": {"this_property": ["r²SCAN relaxation in a fixed cell, 5 runs (10 atoms, 10×10×10 k-mesh, spin-polarised): from 22 s (2 steps) to 44 s (4 steps) on 16 vCPUs (AMD EPYC), summing to 2.6 min."]}}